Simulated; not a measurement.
{"film": "amorphous In–Ga–Zn oxide (In:Ga:Zn = 1:3:2)", "defect": "two H in an oxygen vacancy", "method": "Plane-wave PAW DFT in VASP 6.6.1, with the potentials In_d, Ga_d_GW, Zn, O and H, at 450 eV, in a periodic amorphous cell of about 72 metal atoms, made self-consistent at the one k-point (¼, ¼, ¼). Each run begins with a rough one in PBEsol, which in a charged cell gives a BRMIX warning, as it starts from neutral atoms. Every run is a single point at a structure that r²SCAN relaxed in our DFT code, in a cell that a learned potential had quenched. A defect's structure is a minimum from a search about one site. It needn't be the lowest there, nor its charge the stable one. The cell has one defect for about 100 O, and a uniform background cancels any charge. Its O are matched to the perfect film's by the least movement, which also names any vacant site, and a distance from the defect is from the nearest of that site and its H. r²SCAN and LAK are meta-GGAs, and HSE06 is a screened hybrid. A shift is a core electron's binding energy, as XPS sees it, less its element's mean in the perfect cell. An initial-state shift has no hole, and is that of the depth of r²SCAN's 1s level, for the metals too. A shift with the hole comes from the cost in total energy of taking an electron from one atom's O 1s, In 3d, Ga 2p or Zn 2p shell and out of the cell, while the valence electrons relax, without spin, and the atoms and the other core electrons are held. That cost less the 1s level's depth is set against its mean over eight O, or two atoms of that metal, drawn at random from the perfect cell, and the difference is added to the initial-state shift. A defect's cell is aligned with the perfect one on the levels of the half of the atoms that lie furthest from the defect. The atoms described are any hydroxyl's O, the nearest metal to any H on metal and, where electrons are trapped, the nearby metal or pair of metals whose spheres gain most s electrons in r²SCAN. Beside an H, those must also match the metals that hold the electrons in our DFT code. If that leaves no O or no metal, the most changed one is added, which is that within 4 Å whose 1s level the defect moves most, up or down. In, Ga and Zn count as bonded to O within 2.65, 2.35 and 2.5 Å, and to H within 2.45, 2.2 and 2.25, and H to O within 1.3.", "film's_making": "The film is modelled by 8 cubic, periodic and stoichiometric cells of 168 atoms, with no surface and no hydrogen of their own. A learned potential cooled each from a melt, at 10 K/ps from 1,900 to 700 K, at no pressure. r²SCAN relaxed the cells to zero pressure, though a cube keeps a shear stress of about 1 GPa, and aged them: it put a vacancy (neutral, and +2) or a proton at each O, or a hydride beside each metal atom, relaxed, undid that and relaxed again, and kept any form that was over 0.04 eV lower with no O–O or metal–metal bond. A wider search can still find lower ones. A sputtered or ALD film isn't made so, and its structure may differ.", "known_errors": "An initial-state shift can have the wrong sign beside a defect: in our first 450 or so defects, r²SCAN's hole added 0.4 to 1.0 eV at a hydroxyl, and took 0.3 to 1.0 eV from a metal with trapped electrons, 0.2 ± 0.1 from a hydride's metal and 0.1 ± 0.2 from an O beside a vacancy. Beside a charged defect that was alone, with no free carriers, the shifts would be roughly 0.2 eV higher for each positive charge and lower for each negative one, which can be 100% of them, and that isn't added. The few drawn atoms leave the zero of the shifts with a hole unsure by about 0.04 eV, or 8% of a shift of 0.5 eV. In five defects' cells, a cutoff of 600 eV or four k-points moved r²SCAN's shifts by at most 0.01 eV, or 2% of their mean size. Between gases, such shifts were within about 5% of those of PySCF with all electrons, though each metal had only two or three gases. No larger cell was tried, and no second code has repeated a film.", "lab_check": "Against hydroxyls' measured O 1s shifts in eight crystalline hydroxides and oxyhydroxides, r²SCAN's were 14% (0.16 eV) off on average, mostly too small, which passes our bar of 25%. LAK's and HSE06's were 12% off. In amorphous InGaZnO₄, ZnGa₂O₄ and ZnAl₂O₄, seven separations of O 1s from a metal's line, less the same in that metal's own oxide, were 92% (0.23 eV) off in r²SCAN, which misses that bar, though the sources themselves scatter by 0.1 to 0.3 eV. The shifts of metal–metal bonds in GaSe and InSe had the right sign and were 33% too small, but are too few for a test. No shift at a vacancy or a hydride was checked.", "series": "XPS shifts: pairs of H in oxygen vacancies in amorphous In–Ga–Zn oxide (In:Ga:Zn = 1:3:2)", "cell": {"name": "cell 2, site 85", "atoms_with_no_defect": "In12 Ga36 Zn24 O96", "side_Å": 12.81, "film's_density_g/cm³": 5.48}, "charge": "0", "hydrogen_is": "two H on metals", "metals_about_the_vacant_site_in_the_perfect_film": "GaZn3", "atoms_within_4_Å_of_the_defect_or_described_below,_by_their_numbers_in_this_cell,_xyz_in_Å": "the vacant site: 0.34 0.20 0.54; H 167: 0.00 0.00 0.00; H 168: 0.28 1.08 1.96; Zn 69: 1.75 0.55 1.90; Ga 14: -0.36 1.40 -0.68; Ga 15: -0.96 2.38 2.25; Zn 58: 1.67 -0.51 -1.05; Zn 60: -1.23 -1.00 1.39; O 165: 0.60 3.37 2.53; O 122: 0.62 -1.29 2.60; O 86: 0.00 -1.30 -2.12; O 130: 1.22 1.50 -1.70; O 121: -2.23 0.59 1.17; O 118: -0.64 2.89 0.35; O 101: -1.56 1.50 3.78; O 78: 2.96 0.47 0.28; O 139: -0.55 -2.61 0.51; O 115: -2.06 1.11 -1.53; O 142: 2.30 -2.02 0.19; Ga 44: 1.09 -2.62 1.42; Zn 70: -1.93 -0.86 -2.23; O 109: 3.15 0.18 3.11; Ga 29: 0.85 4.09 0.66; Ga 37: -0.26 -3.24 -1.25; Ga 32: -0.38 -1.60 4.11; O 98: 2.55 3.33 0.47; O 162: -2.05 -1.22 3.31; O 138: -3.33 -1.17 -0.75; Ga 26: 1.56 3.74 4.05; O 102: -2.53 3.46 2.14; Ga 23: -3.64 0.62 -0.18; In 10: 3.34 2.00 -1.08; In 2: -3.47 0.76 2.89", "atoms": [{"line": "O 1s of atom 78", "is": "the most changed O within 4 Å", "neighbours_(and_how_many_O_each_metal_has)": "Zn at 1.95 Å (4 O), Zn at 2.02 Å (3 O), In at 2.08 Å (6 O), Zn at 2.09 Å (5 O)", "from_the_defect_Å": 2.64, "in_the_perfect_film": "Zn at 1.94 Å (4 O), In at 2.05 Å (6 O), Zn at 2.07 Å (6 O), Zn at 2.14 Å (5 O)", "moved_from_there_Å": 0.2, "initial-state_shift_in_r²SCAN_eV": -0.09, "of_which_the_change_from_the_perfect_film_eV": 0.63, "shift_with_the_hole_eV": {"r²SCAN": -0.34, "LAK": -0.37, "HSE06": -0.37}}, {"line": "Ga 2p of atom 14", "is": "the nearest metal to an H on metal", "neighbours": "O at 1.83, 1.89 and 1.92 Å; H at 1.60 Å; nearest metal Zn at 2.81 Å", "from_the_defect_Å": 1.6, "in_the_perfect_film": "O at 1.82, 1.88, 1.89 and 1.92 Å; nearest metal Zn at 2.87 Å", "moved_from_there_Å": 0.19, "initial-state_shift_in_r²SCAN_eV": 0.5, "of_which_the_change_from_the_perfect_film_eV": 0.28, "shift_with_the_hole_eV": {"r²SCAN": 0.28, "LAK": 0.29, "HSE06": 0.27}}, {"line": "Zn 2p of atom 69", "is": "the nearest metal to an H on metal", "neighbours": "O at 1.88, 2.02 and 2.27 Å; H at 1.57 Å; nearest metal Zn at 3.11 Å", "from_the_defect_Å": 1.57, "in_the_perfect_film": "O at 1.94, 1.95, 1.99, 2.14 and 2.41 Å; nearest metal Zn at 2.91 Å", "moved_from_there_Å": 0.1, "initial-state_shift_in_r²SCAN_eV": 0.7, "of_which_the_change_from_the_perfect_film_eV": 1.22, "shift_with_the_hole_eV": {"r²SCAN": 0.23, "LAK": 0.19, "HSE06": 0.22}}], "other_atoms_within_4_Å": {"columns": "the atom (and its neighbours), its distance from the defect in Å, its initial-state shift in r²SCAN, and the change in that from the perfect film, in eV", "rows": ["Ga 15 (4 O and 1 H, was 5 O) 1.82 -0.12 -0.15", "Zn 58 (5 O and 1 H, was 6 O) 2.04 0.13 0.60", "Zn 60 (4 O and 1 H, was 5 O) 2.11 0.74 0.90", "O 165 (Ga3, was Ga2Zn) 2.39 -0.43 -0.01", "O 122 (Ga2Zn2) 2.48 0.44 0.39", "O 86 (Ga2Zn2) 2.48 0.10 0.04", "O 130 (InGaZn2) 2.58 0.15 0.29", "O 121 (InGaZn) 2.58 -0.06 0.58", "O 118 (Ga3Zn, was Ga3) 2.60 0.27 -0.27", "O 101 (InGa2) 2.62 -0.48 0.06", "O 139 (Ga2Zn) 2.71 0.38 0.29", "O 115 (Ga3Zn) 2.79 0.88 0.04", "O 142 (InGaZn2) 2.98 0.03 0.20", "Ga 44 (4 O) 3.05 0.01 0.14", "Zn 70 (5 O, was 4 O) 3.07 0.55 0.01", "O 109 (GaZn2) 3.22 -0.12 0.17", "Ga 29 (5 O, was 4 O) 3.33 -0.17 -0.22", "Ga 37 (5 O) 3.48 0.15 0.18", "Ga 32 (4 O) 3.50 0.06 0.14", "O 98 (InGa2) 3.53 -0.10 -0.11", "O 162 (InGa2Zn) 3.54 0.26 0.25", "O 138 (InGaZn2) 3.61 0.05 0.13", "Ga 26 (4 O) 3.63 -0.05 0.07", "O 102 (Ga2Zn) 3.69 -0.21 0.00", "Ga 23 (5 O) 3.70 0.18 0.26", "In 10 (6 O) 3.85 -0.09 0.21", "In 2 (6 O) 3.87 0.32 0.23"]}, "initial-state_shifts_in_r²SCAN_of_the_cell's_95_O": {"mean_change_from_the_perfect_film_of_the_16_within_4_Å_eV": 0.17, "greatest_eV": {"here": 0.88, "at_the_same_sites_in_the_perfect_film": 1.16}, "number_over_+0.8_eV": {"here": 2, "at_the_same_sites_in_the_perfect_film": 2}}, "mean_seconds_for_one_hole_on_16_vCPUs,_with_the_last_two_starting_from_r²SCAN's_orbitals": {"the start in PBEsol": 269, "r²SCAN": 433, "LAK": 398, "HSE06": 2750}, "run_times": ["r²SCAN ground state, with core levels and field gradients, in VASP, 2 runs (168 to 169 atoms): 557 to 660 s each on 16 vCPUs (AMD EPYC, Intel Xeon).", "single points with a core hole in r²SCAN, then LAK, then HSE06, in VASP, 3 runs (169 atoms): 3,680 to 4,060 s each on 16 vCPUs (AMD EPYC).", "LAK ground state, with core levels and field gradients, in VASP (169 atoms): 856 s on 16 vCPUs (AMD EPYC).", "HSE06 ground state, with core levels and field gradients, in VASP (169 atoms): 2,478 s on 16 vCPUs (AMD EPYC)."]}